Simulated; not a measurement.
{"formula": "ZnSiO3", "space_group": "C2/c", "property": "Seebeck coefficient against doping and temperature", "of": {"carriers": "electrons"}, "method": {"name": "Boltzmann equation at a constant relaxation time, on HSE06's bands with spin–orbit coupling, as our own script fitted them to its levels and r²SCAN's", "program": "The DFT code and BoltzTraP2 26.3.1", "known_error": "In our only tests with gaps over 1 eV in r²SCAN, on three oxides and TiCoSb, whose gaps reach 2.2 eV, it fell short of all 14 measured coefficients, typically by a third."}, "notes": ["BoltzTraP2 interpolated the bands from 153 k-points that symmetry leaves distinct, and misses further points near the edges by about 3 meV.", "Each mass is that of one parabolic band with as many electrons and the same conductivity or Seebeck coefficient.", "The values without an axis are for grains of all orientations side by side. In so low a symmetry the axes are the conductivity's principal ones, which are found anew at each doping and temperature.", "While one sign of carrier conducts, the coefficient depends on how the relaxation time changes with energy, and not on its length. The second set of values has scattering in proportion to the density of states, which in doped crystals missed measurements by more, nearly always falling short, and sometimes had the wrong sign.", "The highest power factor is sought among the dopings of 10¹⁷ to 10²¹ per cm³ that give the coefficient the carriers' own sign, and leave the Fermi level within 0.5 eV of the gap.", "Doping only moves the Fermi level in the static crystal's bands, which is crude at 10²¹ per cm³. Phonon drag and polarons are left out, and whether the crystal can be so doped or so heated isn't calculated.", "The remaining notes are on the crystal's structure and ground state.", "The measured crystal that matches it was made under high pressure, and may be only metastable at normal pressure.", "The gap in r²SCAN is typically 20 to 30% too narrow, by our tests."], "caution": "Some of these results are doubtful; see the notes after them.", "values": {"net_doping_per_cm3": [1e+18, 1e+19, 1e+20, 1e+21], "seebeck_coefficient_microvolt_per_K": {"300 K": [-383, -194, -59, null], "600 K": [-473, -278, -109, null], "900 K": [-526, -330, -149, null]}, "seebeck_coefficient_with_scattering_by_density_of_states_microvolt_per_K": {"300 K": [-334, -153, -37, null], "600 K": [-424, -232, -75, null], "900 K": [-476, -281, -108, null]}, "seebeck_coefficient_by_axis_microvolt_per_K": {"best conducting": {"300 K": [-383, -194, -59, null], "600 K": [-473, -278, -109, null], "900 K": [-526, -330, -149, null]}, "second": {"300 K": [-383, -194, -59, null], "600 K": [-472, -278, -109, null], "900 K": [-526, -330, -149, null]}, "third": {"300 K": [-383, -194, -59, null], "600 K": [-473, -278, -109, null], "900 K": [-526, -329, -149, null]}}, "conductivity_over_relaxation_time_1e18_per_ohm_m_s": {"300 K": [0.066, 0.66, 6.3, null], "600 K": [0.064, 0.64, 6.2, null], "900 K": [0.063, 0.63, 6.1, null]}, "conductivity_over_relaxation_time_by_axis_1e18_per_ohm_m_s": {"best conducting": {"300 K": [0.075, 0.75, 7.2, null], "600 K": [0.073, 0.73, 7.1, null], "900 K": [0.071, 0.71, 6.9, null]}, "second": {"300 K": [0.064, 0.64, 6.1, null], "600 K": [0.062, 0.62, 6.0, null], "900 K": [0.061, 0.61, 5.9, null]}, "third": {"300 K": [0.059, 0.59, 5.6, null], "600 K": [0.058, 0.58, 5.6, null], "900 K": [0.056, 0.56, 5.5, null]}}, "fermi_level_above_the_conduction_band_bottom_eV": {"300 K": [-0.05, 0.02, 0.18, null], "600 K": [-0.15, -0.03, 0.17, null], "900 K": [-0.28, -0.1, 0.14, null]}, "conductivity_mass_in_electron_masses": {"300 K": [0.43, 0.43, 0.45, null], "600 K": [0.44, 0.44, 0.45, null], "900 K": [0.45, 0.45, 0.46, null]}, "seebeck_mass_in_electron_masses": {"300 K": [0.42, 0.42, 0.43, null], "600 K": [0.43, 0.43, 0.43, null], "900 K": [0.43, 0.43, 0.43, null]}, "highest_power_factor_over_relaxation_time_1e10_W_per_m_K2_s": {"300 K": 2.7, "600 K": 7.5, "900 K": 14}, "doping_at_that_power_factor_per_cm3": {"300 K": 3e+19, "600 K": 7e+19, "900 K": 1e+20}, "seebeck_coefficient_at_that_power_factor_microvolt_per_K": {"300 K": -129, "600 K": -133, "900 K": -134}, "gap_of_these_bands_eV": 5.54}, "structure": {"cell": {"a": 9.8, "b": 9.204, "c": 5.294, "beta": 111.73}, "sites": [["Zn", "4e", 0, 0.109, 0.25], ["Zn", "4e", 0, 0.7661, 0.25], ["Si", "8f", 0.1976, 0.4154, 0.2334], ["O", "8f", 0.1207, 0.2606, 0.1253], ["O", "8f", 0.1231, 0.0865, 0.644], ["O", "8f", 0.1448, 0.4735, 0.4737]], "relaxed_in": "r²SCAN", "starting_structure": "a calculated one from the Materials Project"}, "ground_state": {"method": "r²SCAN", "program": "dft", "energy_above_hull_meV_per_atom": 28, "magnetic_order": "none"}, "notes_on_the_results": {"notes": ["The bands are r²SCAN's, corrected by a fit to HSE06's own levels at 50 k-points. Near the edges the fit misses a point that is left out of it by about 8 meV, on average.", "The bands have a gap of 5.54 eV, against a gap of 4.21 eV in r²SCAN with spin–orbit coupling.", "Within 0.3 eV of their bottom, the conduction bands have minima at Γ (one valley).", "A null Seebeck coefficient at one doping is where the Fermi level would lie over 0.5 eV beyond the gap, which wasn't calculated.", "The remaining notes are on the crystal's structure and ground state.", "The crystal's relaxation began in space group P2_1/c with 40 atoms in the primitive cell, and ended within 0.03 Å of the higher symmetry of space group C2/c."]}, "run_times": {"this_property": ["r²SCAN+SOC single point with band energies, 5 runs (20 atoms, 45 k-points): from 8 s (bands at 8 k-points) to 43 s (bands at 100 k-points) on 16 vCPUs (AMD EPYC), summing to 1.9 min.", "Gaussian-process model of a hybrid's correction to the bands, 4 runs: 1 to 2 s each on 4 vCPUs (AMD EPYC), summing to 7 s.", "HSE06+SOC single point with band energies, 3 runs (20 atoms, 18 k-points, light settings): from 71 s (bands at 12 k-points) to 1.7 min (bands at 18 k-points) on 16 vCPUs (AMD EPYC), summing to 4.4 min.", "BoltzTraP2, band interpolation and Boltzmann transport (20 atoms, 12 bands, 153 irreducible k-points): 6 s on 4 vCPUs (AMD EPYC).", "BoltzTraP2, band interpolation and search for valleys (20 atoms, 12 bands, 153 irreducible k-points): 3 s on 4 vCPUs (AMD EPYC).", "Together these used 1.7 vCPU-hours."]}}